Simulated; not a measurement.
{"formula": "MnPd4Au", "space_group": "Cmmm", "property": "relaxed structure and formation energy", "method": {"name": "r²SCAN", "program": "dft", "known_error": "On magnetic metals in our tests, it missed measured formation enthalpies by 0.08 eV per atom and volumes by 2% on average. Its competing phases and elements may have used one too. Put on one zero, their energies agreed within 0.13 meV per atom in nine of ten, but about one magnetic run in fifty ended in another state."}, "notes": ["A learned potential took the relaxation's first steps, and DFT finished it. No distortion of lower symmetry was looked for, except any that an order of spins or orbitals brings, so the crystal may be unstable against one.", "The values with spin–orbit coupling rest on a further run, with no atom moved and the spins started along c. All the others leave it out.", "The hull is built from a list of measured and predicted phases of these elements, in the same method. Most of those were relaxed by a learned potential and then loosely by DFT, which in a few left the potential's cell as it was.", "In our tests the cohesive energies of 22 transition metals missed by 0.4 eV per atom on average, and a compound carries its elements' errors in proportion.", "The states at the Fermi level are averaged over about 0.1 eV.", "A label such as Pd1 counts that element's sites, in the structure's order.", "The formation energy is relative to antiferromagnetic δ-Mn (lower in r²SCAN than its usual form), fcc Pd (ferromagnetic in r²SCAN, unlike the real metal; the moments lower that metal by about 10 meV per Pd atom) and fcc Au.", "Our list of phases has no other structure of this formula, so none was compared.", "r²SCAN can give a metal moments that are too large, or that the real one lacks, and can choose the wrong order."], "structure": {"cell": {"a": 3.947, "b": 11.729, "c": 3.967}, "sites": [["Mn", "2a", 0, 0, 0], ["Pd", "4i", 0, 0.3347, 0], ["Pd", "4j", 0, 0.167, 0.5], ["Au", "2c", 0.5, 0, 0.5]], "relaxed_in": "r²SCAN", "before_relaxation": {"source": "a guess, made by putting other elements into another crystal's structure, and relaxing or resizing it with learned potentials", "space_group": "Cmmm", "cell": {"a": 3.96, "b": 11.689, "c": 3.979}, "sites": [["Mn", "2a", 0, 0, 0], ["Pd", "4i", 0, 0.3349, 0], ["Pd", "4j", 0, 0.1672, 0.5], ["Au", "2c", 0.5, 0, 0.5]]}}, "values": {"formation_energy_eV_per_atom": -0.284, "energy_above_hull_meV_per_atom": 4, "cohesive_energy_eV_per_atom": 4.13, "band_gap_eV": 0.0, "states_at_fermi_level_per_eV_per_atom": 0.59, "unenhanced_sommerfeld_coefficient_mJ_per_K2_per_mol_of_atoms": 1.39, "density_g_per_cm3": 12.26, "volume_Å3_per_atom": 15.3, "magnetic_order": "antiferromagnetic", "kind_of_order_is_decided_in_this_method": true, "net_moment_μB_per_formula_unit": 0.0, "formation_energy_with_spin_orbit_eV_per_atom": -0.29, "band_gap_with_spin_orbit_eV": 0.0, "states_at_fermi_level_with_spin_orbit_per_eV_per_atom": 0.61, "dimensions_of_bonding": 3, "is_polar": false, "nearest_neighbours_Å": {"Mn–Pd": 2.77, "Pd–Au": 2.77, "Pd–Pd": 2.77}, "neighbours": {"Mn": "8 Pd (4 at 2.77 and 4 at 2.79 Å) and 4 Au at 2.80 Å [cuboctahedron]", "Pd1": "2 Mn at 2.77 Å, 2 Au at 2.77 Å and 8 Pd (2 at 2.79 and 6 at 2.80 Å) [cuboctahedron]", "Pd2": "8 Pd (2 at 2.77, 2 at 2.79 and 4 at 2.80 Å), 2 Au at 2.78 Å and 2 Mn at 2.79 Å [cuboctahedron]", "Au": "8 Pd (4 at 2.77 and 4 at 2.78 Å) and 4 Mn at 2.80 Å [cuboctahedron]"}, "shortest_distances_of_other_pairs_Å": {"Mn–Mn": 3.95, "Au–Au": 3.95}, "lowest_mixture_of_other_formulas": [{"formula": "MnPd5Au2", "space_group": "Pbam", "share_of_atoms": 0.444, "formation_energy_eV_per_atom": -0.249, "structure_is_by_analogy": true}, {"formula": "MnPd5", "space_group": "Cmmm", "share_of_atoms": 0.333, "formation_energy_eV_per_atom": -0.261, "structure_is_by_analogy": true}, {"formula": "MnPd2Au", "space_group": "P4/mmm", "share_of_atoms": 0.222, "formation_energy_eV_per_atom": -0.409, "structure_is_from": "Alexandria"}], "energy_above_that_mixture_meV_per_atom": 4}, "notes_on_the_results": {"notes": ["The relaxed crystal is itself among the listed phases, one built by analogy with a form of MgPd₄Au."]}, "run_times": {"relaxation_and_ground_state": ["The learned potential PET-OMat, first guess at the structure, which DFT may not use (6 atoms): 8 s on 4 vCPUs (AMD EPYC).", "r²SCAN single point, 7 runs (6 atoms, spin-polarised): from 11 s (120 k-points) to 27 s (972 k-points) on 4 vCPUs (AMD EPYC), summing to 2.1 min.", "r²SCAN single point, 8 runs (spin-polarised): from 10 s (12 atoms, 240 k-points, light settings) to 31 s (24 atoms, 144 k-points, light settings) on 16 vCPUs (AMD EPYC), summing to 2.3 min.", "r²SCAN relaxation, 2 runs (6 atoms, spin-polarised): 17 s (1,080 k-points, 4 steps) and 18 s (400 k-points, 6 steps) on 16 vCPUs (AMD EPYC).", "r²SCAN single point with band energies (12 atoms, 540 k-points, bands at 204 k-points, spin-polarised): 48 s on 16 vCPUs (AMD EPYC).", "r²SCAN single point with density of states (12 atoms, 96 k-points, 768-point k-mesh for the density of states, spin-polarised): 22 s on 16 vCPUs (AMD EPYC).", "r²SCAN+SOC single point with density of states (12 atoms, 96 k-points, 768-point k-mesh for the density of states): 3.4 min on 16 vCPUs (AMD EPYC).", "Together these used 2.1 vCPU-hours."]}}